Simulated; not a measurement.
{"formula": "Ca8Mg2Rh", "space_group": "C2/m", "property": "orbital make-up of the electronic states", "method": {"name": "r²SCAN, with Löwdin's projections of the states", "program": "our DFT code", "known_error": "In our tests on 61 crystals, our DFT code and VASP agreed within 0.05 eV on a centre and 1 point on a share nine times in ten, but another choice of orbitals often changes a share by 10 to 60% of itself, and typically moves a centre by 0.1 eV, or by 0.3 for an early metal's d and 0.7 for a metal's p."}, "notes": ["Our DFT code projects the states on free atoms' orbitals, made orthogonal by Löwdin's method, and our own script averages over energy, so counts and shares are approximate.", "A shell's centre is the mean energy of the middle 80% of its filled states, over all its element's atoms, and its marks are the means around their 10% and 90% points. Its count includes its share of the bonds, so a formally empty shell has one too.", "Energies are from the Fermi level, and states are counted down to −12 eV. A shell may have gaps between its marks, so its centre is a mean and needn't be a level. Weight in a distant band can pull a mark far out, and the centre too.", "Densities of states are of both spins, and are converged to about 5%, except beside narrow peaks and in dips. Those at the Fermi level are averaged over about 0.1 eV, so beside a steep edge they take in its tail.", "The rest of the states lies in shells that aren't named, such as most elements' outer s, or in no orbital, as between the atoms. Most metals' empty p shells aren't projected on, so their neighbours' counts and shares take in part of that weight.", "The empty d shell of Ca is projected on for the shares, and not for the counts.", "The d shell of Ca is wide enough to take in part of the neighbours' states, so its weight at the Fermi level can be too high."], "structure": {"cell": {"a": 19.073, "b": 5.775, "c": 7.23, "beta": 110.65}, "sites": [["Ca", "4i", 0.0921, 0, 0.3998], ["Ca", "4i", 0.1369, 0, 0.9411], ["Ca", "4i", 0.2941, 0, 0.7267], ["Ca", "4i", 0.4862, 0, 0.2145], ["Mg", "4i", 0.319, 0, 0.2849], ["Rh", "2a", 0, 0, 0]], "relaxed_in": "r²SCAN", "starting_structure": "a calculated one from the Alexandria database"}, "values": {"filled_shells": {"Rh 4d": {"electrons_per_atom": 9.1, "centre_eV": -1.89, "lower_mark_eV": -2.1, "upper_mark_eV": -1.5}}, "states_at_the_fermi_level_per_eV_per_atom": 0.85, "mean_states_per_eV_per_atom_in_ranges_from_the_fermi_level": {"−1.5 to 0 eV": 0.62, "−0.3 to 0 eV": 0.84, "0 to 0.3 eV": 1.0, "0 to 1.5 eV": 0.94}, "shares_at_the_fermi_level_percent": {"Ca 3d": 62, "Rh 4d": 2, "the rest": 36}, "states_at_the_fermi_level_per_eV_per_atom_of_its_element": {"Ca 3d": 0.72, "Rh 4d": 0.18}}, "ground_state": {"method": "r²SCAN", "program": "our DFT code", "energy_above_hull_meV_per_atom": 56, "magnetic_order": "none"}, "notes_on_the_results": {"notes": ["Within 1.5 eV of the Fermi level the density of states, per eV and atom and averaged over about 0.1 eV, is highest (1.14) at +1.15 eV. Within 1.5 eV of the Fermi level it is lowest (0.43) at −1.20 eV."]}, "run_times": {"this_property": ["Our DFT code, r²SCAN single point with density of states, 2 runs (11 atoms, 294 k-points, 1,440-point k-mesh for the density of states): 46 to 83 s each on 16 vCPUs (AMD EPYC).", "Of these, the runs added for the analysis of the shells (methods run: r²SCAN) used 22 vCPU-minutes.", "Of these, the runs added for the analysis of the Fermi level (methods run: r²SCAN) used 12 vCPU-minutes.", "A calculation may also rest on runs that weren't added for it."]}}